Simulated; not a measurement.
{"material": "amorphous ZrO₂", "defect": "Ce in place of Zr", "method": "These results are calculated by density functional theory, in the hybrid HSE06 unless a key names another functional. The film is modelled by 6 periodic cells, with no surface, which were chosen from 12 for a low energy and a wide gap. First the learned potential PET-MAD-S 1.6 quenched them from the melt at about 70 K/ps, with springs to keep hot anions from pairing. r²SCAN then aged each by keeping whichever of over 100 local disturbances lowered it, and r²SCAN+rVV10 relaxed it to zero stress. Plain r²SCAN then relaxed its atoms once more. Each site is a random Zr atom of a cell. The film only relaxes about the defect, and isn't melted or annealed with it, so an impurity that was there during growth may be bonded otherwise. Our plane-wave PAW DFT code relaxed each charge at fixed volume and spin, first in r²SCAN (500 eV) from distorted starts and from the neighbouring charges' structures, and then in HSE06 (450 eV) from the best of those, at Γ. Spin–orbit coupling and zero-point motion are left out. Charged cells have Kumagai and Oba's correction, and vertical levels that of Gake et al., both in our own code, with the film's dielectric constants from perturbation theory in r²SCAN, at Γ in one to three of its cells.", "known_error": "In our tests, mostly on vacancies, H and main-group guests in oxides and nitrides, a site's thermodynamic level in HSE06 moved by 0.05 eV in VASP at the same structures (root mean square), by 0.2 in a cell four times as large, and by 0.2 with 60% more starts, which moved a mean of six sites by 0.1. Most hardly moved, and a few by 1 eV or more. Those starts moved HSE06's vertical levels by 0.4 eV, and formation energies in both HSE06 and r²SCAN by 0.2, apart from two sites in Si₃N₄. Where we compared them, HSE06's gaps of such cells lay from about 1.5 eV under measured ones (SiO₂ and AlN) to about 1 over (Nb₂O₅), so whether a level near an edge is in a real film's gap isn't settled.", "check_against_measurements": "In HSE06, eleven vertical levels in amorphous oxides were 0.9 eV from measured absorption, photoemission and detrapping energies (root mean square), which misses our bar of 0.6, though an absorption also has the attraction that these leave out. The error in a change was 1.2 eV, against 2.1 for predicting none. HSE06's thermodynamic levels in two silicate glasses failed against redox potentials in melts: under 80% of pairs were in order, and changes were worse than predicting none. A melt compensates each charge and these cells don't, and the errors follow the defect's charge, by about 1 eV for each unit.", "definitions": "A level is the Fermi level at which two relaxed charges are equal in energy, whatever barrier lies between them. A vertical level keeps the atoms of its first charge, and has no attraction between electron and hole. Each method's edges are its own highest filled and lowest empty levels of the same cell with nothing added. They can be tail states, and they and the film's own traps can lie on the miscoordinated atoms that a fast quench leaves. U is the level at which a charge gains an electron less that at which it loses one. It is given only at sites where every carrier is on or beside the defect, and the spin on the Ce changes in both steps with no bond between anions made or broken, so its mean needn't be the difference of the mean levels. A carrier counts as spread if under about half of it lies in a sphere of 15 atoms' volume. So small a cell can't hold a shallow, hydrogen-like state. A state with no unpaired electron is spin-restricted. Each method has its own state of each charge, which is the lowest that it found, except that one with a spread carrier has to be 0.7 eV lower to count, and one with a carrier trapped elsewhere 0.5 eV. Charges that weren't tried can be lower, as the film itself can trap further carriers. A bond is any contact within 0.45 Å of the covalent radii's sum that no third atom bridges at over 80°. Formation energies have the Fermi level at the method's own valence edge, and exchange atoms with fcc Ce and ω-Zr. They leave out what the glass itself gained, where undoing the defect shows a gain. If the Ce held all the change, its formal valence would be the charge plus 4. An atom's spin or share is that in its Voronoi cell.", "charges_tried": ["+1", "0", "−1"], "site": "3 of 6", "place_angstrom": [3.38, 2.28, 2.22], "bonds_of_the_Zr_that_was_there_in_r2scan": "O at 2.04, O at 2.08, O at 2.12, O at 2.14, O at 2.19, O at 2.25, O at 2.27 Å", "the_host_cells_atoms_by_number_of_bonds_in_r2scan": {"O": {"2": 2, "3": 44, "4": 26}, "Zr": {"5": 1, "6": 14, "7": 17, "8": 4}}, "structure_before_relaxing_made_from_the_r2scan_host": {"lattice_angstrom": [[10.934, -0.122, 0.162], [-0.114, 11.28, 0.072], [0.161, 0.07, 10.862]], "positions_angstrom": {"O1": [3.13, 9.31, 3.2], "O2": [2.6, 5.38, 9.8], "O3": [5.47, 4.79, 5.38], "O4": [10.8, 6.61, 10.31], "O5": [4.55, 7.03, 3.26], "O6": [2.62, 10.76, 8.12], "O7": [4.6, 0.75, 9.43], "O8": [3.43, 4.46, 2.07], "O9": [6.38, 7.21, 7.99], "O10": [10.29, 1.44, 11.53], "O11": [7.09, 6.42, 3.68], "O12": [6.81, 1.28, 4.74], "O13": [9.45, -0.11, 6.65], "O14": [0.7, 9.49, 3.93], "O15": [7.52, 9.7, 7.96], "O16": [8.4, 7.69, 9.93], "O17": [2.09, 2.19, 8.44], "O18": [2.09, 0.56, 2.9], "O19": [9.95, 2.79, 7.47], "O20": [8.09, 10.7, 4.19], "O21": [4.83, 9.09, 8.9], "O22": [7.8, 10.85, 10.19], "O23": [1.36, 7.56, 6.01], "O24": [4.35, 2.72, 0.36], "O25": [3.5, 4.63, 7.32], "O26": [9.49, 7.07, 3.08], "O27": [10.01, 9.75, 10.71], "O28": [7.24, 2.45, 10.12], "O29": [2.85, 8.97, 0.73], "O30": [9.56, 6.37, 6.43], "O31": [8.59, 5.69, 1.14], "O32": [11.3, 3.45, 9.98], "O33": [6.01, 9.33, 2.89], "O34": [0.92, 5.54, 1.14], "O35": [10.4, 11.09, 2.65], "O36": [4.42, 11.37, 4.52], "O37": [10.81, 5.21, 4.39], "O38": [1.76, 3.09, 3.58], "O39": [4.76, 0.81, 1.92], "O40": [8.69, 3.93, 5.16], "O41": [4.44, 7.04, 6.27], "O42": [0.84, 10.7, 6.16], "O43": [-0.87, 3.77, 2.12], "O44": [10.79, 1.36, 4.8], "O45": [3.03, 5.32, 4.55], "O46": [4.48, 3.01, 3.83], "O47": [6.97, 3.86, 3.37], "O48": [7.43, 1.69, 7.17], "O49": [7.08, 4.29, 7.31], "O50": [3.61, 6.7, 0.73], "O51": [1.58, 7.08, 3.39], "O52": [0.49, 8.33, 1.2], "O53": [8.52, -2.15, 1.88], "O54": [2.6, 1.38, 5.91], "O55": [9.32, 8.7, 5.12], "O56": [7.27, 0.68, 1.59], "O57": [3.28, 9.25, 5.98], "O58": [-0.09, 0.63, 8.6], "O59": [2.0, -0.06, 10.96], "O60": [5.85, 5.12, 1.22], "O61": [8.75, 4.98, 9.45], "O62": [4.89, 2.57, 6.55], "O63": [2.16, 8.43, 9.18], "O64": [5.61, 5.13, 9.49], "O65": [1.75, 2.48, 11.95], "O66": [5.15, 10.12, 0.27], "O67": [11.18, 5.35, 8.0], "O68": [6.61, 9.12, 5.47], "O69": [5.36, 10.92, 7.0], "O70": [6.27, 7.72, 11.27], "O71": [10.48, 8.63, 8.12], "O72": [1.26, 3.57, 6.27], "Zr73": [6.75, 3.14, 5.47], "Zr74": [9.7, 6.71, 8.46], "Zr75": [10.09, 10.6, 4.74], "Zr76": [8.11, 3.04, 8.47], "Zr77": [9.52, 7.8, 0.93], "Zr78": [0.22, 1.96, 2.57], "Zr79": [1.01, 1.56, 10.16], "Zr80": [1.61, 5.07, 3.0], "Zr81": [6.15, 0.06, 3.25], "Zr82": [8.96, -0.27, 1.03], "Zr83": [0.53, 1.47, 6.7], "Zr84": [10.26, 4.59, 0.39], "Zr85": [1.49, 9.95, 1.99], "Zr86": [1.77, 4.26, 8.33], "Zr87": [3.31, 3.48, 5.48], "Zr88": [4.24, 4.82, 10.97], "Zr89": [5.41, 5.53, 7.36], "Zr90": [6.99, 5.89, -0.26], "Zr91": [7.69, 8.39, 3.82], "Zr92": [8.64, 5.02, 3.35], "Zr93": [4.13, 0.97, 7.46], "Zr94": [3.44, 10.21, 9.93], "Zr95": [5.26, 5.06, 3.3], "Zr96": [5.36, 8.72, 6.94], "Zr97": [4.59, 8.38, 1.72], "Zr98": [1.96, 7.23, 10.82], "Zr99": [10.34, 4.45, 6.24], "Zr100": [7.32, 11.15, 6.26], "Zr101": [2.62, 10.86, 4.73], "Zr102": [10.79, 7.36, 4.73], "Zr103": [9.37, 10.25, 8.75], "Zr104": [3.12, 7.51, 4.69], "Zr105": [1.57, 9.12, 7.35], "Zr106": [6.62, 9.15, 9.83], "Zr107": [5.93, 1.19, 10.98], "Ce108": [3.38, 2.28, 2.22]}}, "gap_in_hse06_ev": 5.15, "gap_in_r2scan_ev": 3.99, "levels": [{"charges": "+1/0", "above_valence_edge_in_hse06_ev": 0.95, "below_conduction_edge_in_hse06_ev": 4.2, "above_valence_edge_in_r2scan_ev": 0.22, "notes_on_hse06": ["Here the spin changes on the atoms beside the Ce, and hardly on the Ce itself."]}, {"charges": "0/−1", "above_valence_edge_in_hse06_ev": 3.28, "below_conduction_edge_in_hse06_ev": 1.87, "above_valence_edge_in_r2scan_ev": 2.88}], "vertical_levels": [{"from_charge": "+1", "to_charge": "0", "above_valence_edge_in_hse06_ev": 2.41, "below_conduction_edge_in_hse06_ev": 2.73}, {"from_charge": "0", "to_charge": "−1", "above_valence_edge_in_hse06_ev": 4.32, "below_conduction_edge_in_hse06_ev": 0.83}, {"from_charge": "−1", "to_charge": "0", "above_valence_edge_in_hse06_ev": 2.25, "below_conduction_edge_in_hse06_ev": 2.9}], "states_in_hse06": [{"charge": "+1", "unpaired_electrons": 1, "carriers": "on or beside the defect", "lowest_of_the_charges_tried_at_fermi_levels": "below 0.95 eV", "formation_energy_in_r2scan_ev": 0.52, "correction_included_in_hse06_ev": 0.15, "bonds_of_the_added_Ce": "O at 2.13, O at 2.19, O at 2.25, O at 2.29, O at 2.33, O at 2.34, O at 2.39, O at 2.96 Å", "atoms_with_most_spin": [{"atom": "O36", "spin": 0.82, "from_the_added_atom_angstrom": 3.0, "bonds": "Zr at 2.07, Zr at 2.13, Ce at 2.96 Å"}], "other_minima": [{"uncorrected_energy_over_this_in_hse06_ev": 0.43, "unpaired_electrons": 1}, {"uncorrected_energy_over_this_in_hse06_ev": 0.62, "unpaired_electrons": 1}], "unpaired_electrons_tried_in_either_method": [1], "starts": {"HSE06": 3, "r²SCAN": 9}, "largest_force_ev_per_angstrom": 0.041, "relaxed_positions_of_atoms_that_moved_over_0.15_angstrom": {"O12": [6.58, 1.25, 4.73], "O36": [4.32, 11.42, 4.23], "O39": [4.89, 0.7, 1.8], "O69": [5.26, 10.98, 6.87], "Zr81": [6.31, 0.04, 3.15], "Zr101": [2.41, 10.82, 4.77]}}, {"charge": "0", "unpaired_electrons": 0, "lowest_of_the_charges_tried_at_fermi_levels": "above 0.95 eV and below 3.28 eV", "formation_energy_in_r2scan_ev": 0.74, "bonds_of_the_added_Ce": "O at 2.11, O at 2.20, O at 2.27, O at 2.30, O at 2.36, O at 2.37, O at 2.39, O at 2.75 Å", "unpaired_electrons_tried_in_either_method": [0], "starts": {"HSE06": 1, "r²SCAN": 7}, "largest_force_ev_per_angstrom": 0.042, "relaxed_positions_of_atoms_that_moved_over_0.15_angstrom": {"O18": [1.93, 0.47, 2.94], "O24": [4.5, 2.72, 0.32], "O36": [4.29, 11.63, 4.22], "O39": [4.87, 0.67, 1.74], "O46": [4.55, 3.12, 3.94], "O69": [5.29, 10.97, 6.87], "Zr107": [6.04, 1.13, 10.88], "Ce108": [3.47, 2.14, 2.29]}}, {"charge": "−1", "unpaired_electrons": 1, "carriers": "on or beside the defect", "lowest_of_the_charges_tried_at_fermi_levels": "above 3.28 eV", "formation_energy_in_r2scan_ev": 3.63, "correction_included_in_hse06_ev": -0.01, "bonds_of_the_added_Ce": "O at 2.21, O at 2.33, O at 2.39, O at 2.42, O at 2.43, O at 2.45, O at 2.49, O at 2.67 Å", "atoms_with_most_spin": [{"atom": "Ce108", "spin": 0.97}], "unpaired_electrons_tried_in_either_method": [1], "starts": {"HSE06": 1, "r²SCAN": 7}, "largest_force_ev_per_angstrom": 0.026, "relaxed_positions_of_atoms_that_moved_over_0.15_angstrom": {"O3": [5.58, 4.95, 5.44], "O14": [0.56, 9.39, 3.85], "O17": [2.21, 2.22, 8.54], "O18": [1.87, 0.43, 3.0], "O24": [4.59, 2.73, 0.25], "O28": [7.41, 2.41, 10.08], "O36": [4.31, 11.65, 4.2], "O39": [4.95, 0.58, 1.69], "O46": [4.62, 3.18, 4.05], "O66": [5.13, 9.93, 0.19], "O69": [5.27, 10.99, 6.86], "Zr107": [6.06, 1.14, 10.87], "Ce108": [3.48, 2.1, 2.32]}}]}